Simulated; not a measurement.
{"material": "amorphous SiO₂/largely crystalline HfO₂ with an oxide layer of 75% Ga and 25% Pr", "family": "dipole layers between amorphous silica and largely crystalline hafnia", "design": {"dopant": "Ga", "codopant": "Pr", "share": 25}, "added_cations_1e14_per_cm2": {"Ga": 5.44, "Pr": 1.81}, "method": "Learned potentials made this structure. NEP89 quenched the two films, and PET-MAD relaxed them, and then, with every mass set to 25 u, melted the middle of the stack at 5000 K, held it at 3200 K for 4.5 ps, cooled it to 1400 K in 9 ps and then to 100 K, and relaxed it. r²SCAN in our DFT code at 500 eV (PAW, Γ point, dipole correction) then relaxed it for up to 12 steps, towards 0.12 eV/Å. Atoms tagged 0 stayed where the potentials put them, and those tagged 2 moved as one body. The undoped stacks' and crystalline oxides' values were calculated beforehand in our DFT code, with the same PAW files. A threshold shift is the vacuum step of a blank, which is the same stack with a layer of HfO₂, less this stack's. The learned potential is poor for open 4f shells, so it melted La in place of Pr, and only the DFT relaxation tells the two apart. There Pr is trivalent, with its 4f electrons held in the core, so their levels are left out of the gap.", "check_against_measurements": "This method missed its check: for six elements, differences between mean shifts were 0.32 V off, where 0.25 was allowed and predicting no change gives 0.44. That supports a large change's direction, and not its size. The other quantities are unchecked. No measured shift was compared for Ga. No measured shift was compared for Pr.", "limits": "There is no silicon channel, gate metal or fixed charge, and the layer was put at the interface by hand. The potentials have no explicit long-range electrostatics. PET-MAD's energies favour large dipoles more than r²SCAN's do, so it probably exaggerates differences between layers. The slab's free faces can set its gap. The melt's height is fixed by an assumed volume for each oxide, which the added thickness mostly repeats.", "note": "This is one small glass. Its step scatters from glass to glass by 0.6 to 1.2 V, depending on the layer, so only the mean of many is a prediction. A state's shares are as our DFT code divides it among the atoms, and another division would give other shares.", "caution": "Some of these results are doubtful; see the notes after them.", "zero_of_the_shifts": "The blank only adds HfO₂ to HfO₂, which should shift nothing, yet its vacuum step lies 0.26 ± 0.05 V from that of the stack with no layer, for an unknown cause. So the zero of these shifts is unsure by about that much, and those from the blank were mostly more negative than the measured ones. This layer's mean shift is negative from the blank and positive from the stack with no layer, so the calculation doesn't show which way it moves a threshold.", "threshold_shift_of_all_cells_V": {"mean": -0.034, "standard_error": 0.068, "cells": 127, "mean_from_the_stack_with_no_layer": 0.227}, "r2SCAN": {"vacuum_step_hafnia_less_silica_eV": -2.128, "slab_gap_eV": 3.873, "highest_filled_state_shares": {"O": 0.95, "Si": 0.02, "Hf": 0.01, "Ga": 0.0, "Pr": 0.01}, "lowest_empty_state_shares": {"O": 0.39, "Si": 0.0, "Hf": 0.6, "Ga": 0.01, "Pr": 0.0}, "threshold_shift_V": 1.244, "largest_force_left_eV_per_angstrom": 0.111, "dopants": {"Ga": {"effective_coordination_number": 3.9, "oxygen_bond_angstrom": 1.861, "share_of_its_oxygens_on_Si": 0.11, "share_of_its_oxygens_on_Hf": 0.74}, "Pr": {"effective_coordination_number": 3.99, "oxygen_bond_angstrom": 2.319, "share_of_its_oxygens_on_Si": 0.25, "share_of_its_oxygens_on_Hf": 0.5}}, "Si_O_Si_bridges": 46, "oxygens_on_one_Si": 4, "O_O_bonds": 0}, "structure_from_the_learned_potentials": {"cell_angstrom": [10.5, 10.5, 29.0], "elements": "O Si O O O O Si O O O Si O O Si O O Si Si Si O O Si O O O Si Si O Si O O O Si O O Si Si O O Si O Si O Si O O O O Si Si O O Si O O Si O O Si O O O O O O O Si O O O Si O O O Hf O O O O O Hf O O Hf O O Hf O O O Hf O O O Hf O O O Hf O Hf O O O O O O O O O O O Hf O O Hf Hf Hf O O Hf O O Hf Hf Hf Hf Hf Hf Hf O O O Hf Hf Hf O O O O O O Hf O O Ga O O O O O Ga Ga Ga O Pr Pr O O O Ga O O Ga", "tags": "01001000101100110111010010110011010010011000100000010010000101110110111111221222111211221221211221211122211212222211212222212122211111112111121211111111111111111111", "positions_angstrom": [[7.891, 5.193, 6.573], [9.338, 1.739, 10.616], [6.822, 0.282, 8.303], [1.609, 0.13, 8.253], [1.829, 1.727, 10.541], [0.536, 1.276, 6.132], [8.693, 3.921, 7.237], [8.406, 7.182, 8.274], [2.891, 9.426, 11.993], [0.491, 7.145, 8.167], [8.875, 4.602, 10.36], [7.816, 1.727, 10.109], [2.058, 3.404, 5.623], [9.74, 7.282, 9.213], [9.594, 6.075, 10.321], [6.993, 8.811, 10.127], [4.563, 2.6, 8.512], [1.927, 8.355, 12.749], [1.95, 5.467, 11.697], [7.372, 4.57, 10.926], [5.439, 8.671, 8.006], [9.653, 9.337, 11.55], [3.94, 5.146, 5.484], [1.858, 6.798, 5.894], [2.324, 5.808, 10.126], [4.308, 0.776, 6.183], [6.074, 5.409, 11.442], [0.405, 8.735, 12.364], [6.03, 9.64, 9.157], [7.02, 7.79, 6.1], [5.445, 8.951, 12.223], [3.714, 1.734, 12.514], [7.302, 1.797, 8.569], [9.793, 8.685, 10.051], [4.41, 7.724, 5.738], [0.564, 7.515, 6.57], [6.881, 8.386, 11.695], [9.622, 7.086, 5.942], [4.414, 2.258, 5.434], [3.08, 2.535, 11.295], [9.667, 0.488, 11.606], [1.221, 1.483, 9.056], [6.127, 2.892, 8.609], [3.434, 6.524, 6.22], [5.54, 4.823, 12.863], [3.928, 3.719, 7.557], [5.436, 10.142, 5.826], [4.317, 1.161, 7.775], [8.194, 6.815, 6.694], [3.628, 3.622, 5.968], [8.135, 2.38, 7.285], [2.473, 6.847, 12.504], [0.884, 2.815, 6.552], [3.536, 6.479, 7.83], [10.128, 1.432, 9.25], [1.424, 10.497, 6.632], [8.848, 4.271, 8.798], [2.868, 0.084, 5.895], [5.616, 8.594, 6.389], [9.598, 3.289, 11.145], [0.703, 9.109, 6.313], [6.806, 6.807, 11.838], [2.656, 4.0, 11.93], [4.82, 10.243, 10.09], [10.112, 3.799, 6.464], [4.038, 2.754, 10.011], [3.712, 6.41, 9.496], [1.507, 2.741, 8.068], [4.986, 5.59, 10.201], [8.277, 8.914, 12.317], [4.227, 9.138, 11.136], [3.906, 7.886, 10.152], [4.996, 6.143, 17.861], [7.981, 8.429, 17.615], [10.131, 0.59, 22.036], [8.384, 9.974, 21.749], [10.103, 0.872, 19.939], [6.632, 9.652, 23.561], [8.382, 7.251, 21.557], [8.379, 2.001, 21.55], [10.226, 4.785, 18.101], [6.591, 6.046, 19.873], [4.987, 0.736, 17.962], [4.881, 8.505, 23.138], [10.184, 6.138, 19.885], [6.071, 7.021, 14.994], [1.38, 8.507, 23.142], [1.38, 4.728, 21.752], [6.564, 8.578, 19.698], [4.88, 9.975, 21.747], [8.38, 3.252, 23.136], [6.72, 3.265, 19.732], [8.382, 4.726, 21.75], [1.258, 6.163, 17.778], [8.356, 7.282, 19.356], [3.132, 1.96, 23.506], [3.136, 7.211, 23.514], [8.377, 5.693, 18.028], [6.631, 5.84, 22.041], [3.102, 1.112, 19.803], [3.158, 10.183, 17.995], [2.895, 3.5, 16.166], [4.879, 4.727, 21.75], [6.628, 7.212, 23.509], [6.63, 1.96, 23.504], [3.114, 6.156, 19.768], [9.902, 3.316, 19.412], [4.877, 7.252, 21.554], [1.959, 8.671, 14.363], [4.879, 2.001, 21.55], [10.127, 1.958, 23.509], [1.38, 9.976, 21.749], [3.13, 0.59, 22.035], [1.378, 7.254, 21.56], [10.112, 8.538, 19.076], [8.365, 1.987, 19.31], [8.382, 8.504, 23.14], [3.151, 4.916, 17.609], [3.13, 9.653, 23.562], [1.377, 2.003, 21.552], [4.879, 3.252, 23.136], [10.132, 9.651, 23.565], [10.128, 7.209, 23.518], [1.45, 7.527, 19.391], [10.13, 5.842, 22.044], [1.17, 2.096, 19.505], [1.379, 3.254, 23.138], [6.633, 0.589, 22.034], [3.13, 5.842, 22.042], [6.612, 9.879, 18.21], [1.92, 8.586, 17.648], [4.554, 3.712, 18.501], [6.668, 0.736, 19.862], [6.522, 4.647, 18.225], [4.801, 7.46, 19.478], [5.02, 2.069, 19.49], [6.63, 4.4, 23.564], [1.74, 3.822, 18.638], [0.061, 9.294, 16.043], [8.399, 0.442, 17.889], [3.189, 6.498, 16.076], [10.13, 4.399, 23.566], [1.363, 7.413, 15.977], [3.129, 4.4, 23.566], [7.939, 4.23, 14.53], [6.347, 5.301, 14.482], [1.08, 1.554, 14.796], [5.886, 4.355, 16.126], [10.466, 3.588, 16.509], [4.915, 8.704, 17.54], [7.804, 3.077, 17.532], [4.892, 7.254, 16.285], [1.392, 2.437, 16.395], [1.414, 10.322, 15.24], [1.488, 1.1, 17.752], [10.215, 4.256, 14.113], [4.226, 1.88, 14.699], [0.499, 5.292, 12.322], [3.122, 0.043, 15.977], [6.34, 1.567, 15.182], [9.559, 9.503, 17.56], [0.116, 6.156, 15.291], [3.243, 8.789, 19.675], [7.215, 2.991, 15.771]]}, "structure_after_r2SCAN": {"cell_angstrom": [10.5, 10.5, 29.0], "elements": "O Si O O O O Si O O O Si O O Si O O Si Si Si O O Si O O O Si Si O Si O O O Si O O Si Si O O Si O Si O Si O O O O Si Si O O Si O O Si O O Si O O O O O O O Si O O O Si O O O Hf O O O O O Hf O O Hf O O Hf O O O Hf O O O Hf O O O Hf O Hf O O O O O O O O O O O Hf O O Hf Hf Hf O O Hf O O Hf Hf Hf Hf Hf Hf Hf O O O Hf Hf Hf O O O O O O Hf O O Ga O O O O O Ga Ga Ga O Pr Pr O O O Ga O O Ga", "tags": "01001000101100110111010010110011010010011000100000010010000101110110111111221222111211221221211221211122211212222211212222212122211111112111121211111111111111111111", "positions_angstrom": [[7.891, 5.193, 6.573], [9.326, 1.714, 10.615], [6.822, 0.282, 8.303], [1.609, 0.13, 8.253], [1.818, 1.712, 10.545], [0.536, 1.276, 6.132], [8.693, 3.921, 7.237], [8.406, 7.182, 8.274], [2.828, 9.403, 11.836], [0.491, 7.145, 8.167], [8.9, 4.599, 10.351], [7.808, 1.728, 10.11], [2.058, 3.404, 5.623], [9.74, 7.282, 9.213], [9.579, 6.087, 10.315], [6.984, 8.809, 10.133], [4.563, 2.6, 8.512], [1.917, 8.305, 12.6], [1.98, 5.41, 11.628], [7.4, 4.548, 10.903], [5.439, 8.671, 8.006], [9.61, 9.306, 11.531], [3.94, 5.146, 5.484], [1.858, 6.798, 5.894], [2.37, 5.728, 10.069], [4.308, 0.776, 6.183], [6.065, 5.362, 11.329], [0.372, 8.675, 12.315], [6.03, 9.64, 9.157], [7.02, 7.79, 6.1], [5.409, 8.918, 12.206], [3.717, 1.662, 12.481], [7.302, 1.797, 8.569], [9.764, 8.697, 10.024], [4.41, 7.724, 5.738], [0.564, 7.515, 6.57], [6.848, 8.346, 11.686], [9.622, 7.086, 5.942], [4.414, 2.258, 5.434], [3.084, 2.492, 11.287], [9.628, 0.454, 11.602], [1.221, 1.483, 9.056], [6.127, 2.892, 8.609], [3.434, 6.524, 6.22], [5.454, 4.717, 12.682], [3.928, 3.719, 7.557], [5.436, 10.142, 5.826], [4.317, 1.161, 7.775], [8.194, 6.815, 6.694], [3.628, 3.622, 5.968], [8.135, 2.38, 7.285], [2.489, 6.804, 12.411], [0.884, 2.815, 6.552], [3.536, 6.479, 7.83], [10.126, 1.432, 9.253], [1.424, 10.497, 6.632], [8.848, 4.271, 8.798], [2.868, 0.084, 5.895], [5.616, 8.594, 6.389], [9.595, 3.265, 11.161], [0.703, 9.109, 6.313], [6.751, 6.764, 11.791], [2.658, 3.949, 11.931], [4.808, 10.232, 10.07], [10.112, 3.799, 6.464], [4.039, 2.731, 10.009], [3.742, 6.368, 9.454], [1.507, 2.741, 8.068], [5.036, 5.532, 10.061], [8.252, 8.855, 12.315], [4.219, 9.108, 11.085], [3.951, 7.826, 10.137], [4.894, 6.072, 17.496], [7.86, 8.385, 17.236], [10.008, 0.526, 21.661], [8.261, 9.91, 21.374], [9.984, 0.806, 19.577], [6.509, 9.588, 23.186], [8.259, 7.186, 21.182], [8.256, 1.936, 21.175], [10.08, 4.717, 17.736], [6.465, 5.982, 19.512], [4.857, 0.702, 17.583], [4.758, 8.44, 22.763], [10.048, 6.081, 19.524], [6.024, 6.886, 14.771], [1.257, 8.442, 22.767], [1.257, 4.663, 21.377], [6.435, 8.527, 19.297], [4.757, 9.911, 21.372], [8.257, 3.187, 22.761], [6.599, 3.186, 19.36], [8.258, 4.661, 21.375], [1.122, 6.108, 17.455], [8.228, 7.236, 18.97], [3.009, 1.895, 23.13], [3.012, 7.146, 23.139], [8.244, 5.666, 17.664], [6.508, 5.775, 21.666], [2.981, 1.039, 19.441], [3.03, 10.134, 17.666], [2.801, 3.403, 15.885], [4.755, 4.662, 21.376], [6.504, 7.147, 23.134], [6.507, 1.895, 23.129], [3.0, 6.09, 19.391], [9.791, 3.261, 19.079], [4.754, 7.187, 21.179], [2.0, 8.619, 14.202], [4.755, 1.936, 21.175], [10.004, 1.894, 23.134], [1.257, 9.912, 21.374], [3.007, 0.526, 21.66], [1.254, 7.189, 21.184], [9.989, 8.474, 18.691], [8.263, 1.918, 18.956], [8.259, 8.439, 22.765], [3.022, 4.861, 17.302], [3.006, 9.588, 23.187], [1.254, 1.939, 21.177], [4.756, 3.187, 22.761], [10.009, 9.586, 23.19], [10.005, 7.144, 23.143], [1.321, 7.474, 19.034], [10.007, 5.777, 21.669], [1.039, 2.054, 19.148], [1.256, 3.189, 22.763], [6.509, 0.524, 21.659], [3.006, 5.777, 21.668], [6.488, 9.834, 17.801], [1.807, 8.54, 17.306], [4.431, 3.668, 18.188], [6.545, 0.666, 19.48], [6.416, 4.572, 17.882], [4.686, 7.403, 19.103], [4.896, 2.006, 19.126], [6.507, 4.335, 23.188], [1.608, 3.781, 18.314], [-0.048, 9.223, 15.679], [8.284, 0.396, 17.523], [3.044, 6.404, 15.752], [10.007, 4.334, 23.191], [1.196, 7.327, 15.674], [3.006, 4.335, 23.19], [7.892, 4.124, 14.262], [6.287, 5.171, 14.266], [0.872, 1.489, 14.467], [5.785, 4.118, 15.811], [10.396, 3.489, 16.186], [4.766, 8.656, 17.164], [7.831, 3.085, 17.23], [4.734, 7.185, 15.932], [1.303, 2.333, 16.051], [1.311, 10.278, 14.902], [1.337, 1.028, 17.423], [10.145, 4.093, 13.834], [4.301, 1.873, 14.631], [0.504, 5.28, 12.173], [2.996, 0.116, 15.667], [6.442, 1.349, 15.027], [9.435, 9.457, 17.176], [-0.038, 6.03, 15.055], [3.13, 8.724, 19.338], [7.259, 2.847, 15.484]]}, "notes_on_the_results": {"known_limit": "Where our DFT code holds a lanthanide's 4f shell in the core, it uses pslibrary's PAW files with an added f projector. That projector was set by agreement with VASP, so a repeat in VASP isn't wholly independent. "}, "run_times": ["melt and quench of 2 cells with the learned potential PET-MAD, 64 runs (164 atoms): 2,189 to 5,315 s each on 4 vCPUs (AMD EPYC, Intel Xeon).", "r²SCAN relaxation in our DFT code, 127 runs (164 atoms): 112 to 1,288 s each on 16 vCPUs (AMD EPYC, Intel Xeon).", "HSE06 single point in our DFT code, 4 runs (164 atoms): 423 to 804 s each on 16 vCPUs (AMD EPYC, Intel Xeon).", "r²SCAN relaxation in our DFT code (164 atoms): 599 s on 16 vCPUs (AMD EPYC)."]}